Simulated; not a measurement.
{"formula": "SnGe", "space_group": "P6_3mc", "property": "electric field gradients and quadrupole couplings", "method": {"name": "r²SCAN", "program": "dft", "known_error": "In our tests on 74 crystals, 83 quadrupole couplings of various elements lay typically 10% from the measured ones, and within 25% four times in five, though small ones can be far off."}, "notes": ["The gradients are for atoms at rest. Vzz is the tensor's principal value of largest size. A coupling is the size of eQVzz/h, for the isotope's tabulated quadrupole moment Q (Stone, IAEA, INDC(NDS)-0833, 2021).", "Spin–orbit coupling is left out, which can move the gradients at and beside Sn. In our tests it moved some heavy elements' by next to nothing, and Bi's in Bi₂Se₃ by over half.", "The remaining notes are on the crystal's structure and ground state.", "r²SCAN puts grey tin, the reference for Sn, about 0.1 eV per atom too far below white tin, the metal (against the real difference in Mehl et al., arXiv:2010.07168). So a metal's formation energy can be about 0.1 eV too high for each Sn atom, as our fit to measured intermetallics also finds, with a wide scatter. That changes its energy above the hull only where elemental Sn is a competing phase."], "caution": "Some of these results are doubtful; see the notes after them.", "structure": {"cell": {"a": 4.318, "c": 7.121}, "sites": [["Sn", "2b", "1/3", "2/3", 0], ["Ge", "2b", "1/3", "2/3", 0.3742]], "relaxed_in": "r²SCAN", "starting_structure": "a calculated one from the Alexandria database"}, "values": {"sites": {"Sn": {"Vzz_1e21_V_per_m2": 1.03, "asymmetry": 0.0}, "Ge": {"Vzz_1e21_V_per_m2": 0.77, "asymmetry": 0.0, "Vzz_axis": "along c (towards a neighbouring Sn)", "isotope": "73Ge", "quadrupole_coupling_size_MHz": 3.67, "highest_NQR_line_MHz": 0.611}}}, "ground_state": {"method": "r²SCAN", "program": "dft", "energy_above_hull_meV_per_atom": 46, "magnetic_order": "none"}, "notes_on_the_results": {"notes": ["By Löwdin's projections, Ge's p orbital along the axis of Vzz holds 0.95 electrons, and the two across it 0.96 each on average. These counts move charge from anions to cations, so they compare only between sites with like neighbours, and to about 0.03 electron. In our tests an imbalance of under 0.2 electron followed the gradient poorly.", "At Sn, a coarser mesh of k-points may change the gradient by up to a quarter, or by 0.04 × 10²¹ V/m² where it is small.", "The remaining notes are on the crystal's structure and ground state.", "Another structure of this formula, one built by analogy with a form of GeSi, in space group F-43m, lies 16 meV per atom below the crystal.", "The ground state's bands, in r²SCAN, touch or overlap only slightly, and that functional can close a real gap."]}, "run_times": {"this_property": ["r²SCAN single point with electric field gradients (4 atoms, 10,816 k-points): 17 s on 16 vCPUs (AMD EPYC).", "r²SCAN single point with electric field gradients (4 atoms, 4,332 k-points): 32 s on 4 vCPUs (AMD EPYC).", "r²SCAN single point (4 atoms, 2,560 k-points): 33 s on 4 vCPUs (AMD EPYC).", "Together these used 8.9 vCPU-minutes."]}}